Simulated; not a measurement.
{"step": "In–H → bare In + H in a nearby bond, in a cell of charge +1", "site": "a dangling bond on In, backed by two As and one O", "place": "0.3 Å into the InAs from interface 1, the upper cation-terminated (001) face of InAs under HfO₂", "stack": "HfO₂ on In-terminated InAs(001)", "series": ["H that leaves one passivated site, to end in a nearby bond (at H100, a dangling bond on In, backed by two As and one O) in a stack of HfO₂ on In-terminated InAs(001), by the charge"], "model": "The clean cell has 227 atoms and is 12.2 × 12.2 Å in the plane. It repeats 16 Å of InAs and 12 Å of amorphous HfO₂, with no vacuum. The cell is a periodic stack of 16 Å of InAs(001), at its own r²SCAN lattice in the plane, and 12 Å of amorphous HfO₂, of about 9.9 g/cm³. The channel's two faces have 35 In–O and 2 In–H bonds. The film has just enough oxygen to close every shell. The learned potentials NEP89 and PET-MAD melted the film and cooled it over about 160 ps, with restraints that kept the faces' chosen bonds, the layers and a small dipole, and kept it from crystallising. It was chosen from several such quenches for a clean gap and a weak field in the channel, in r²SCAN. r²SCAN made and undid 24 defects in it, to let it settle, and relaxed its atoms and its period. A real interface has many local structures, and this is only one model.", "method": "Plane-wave PAW DFT in our DFT code, with waves that fade out about a cutoff of 510 eV and end at 561, the one k-point (¼, ¼, ¼) and 0.01 eV of Gaussian smearing. A model of springs sketched routes for this step, with its possible partners and the sides from which they meet. PET-MAD and another learned potential followed those, and proposed 2 routes. The meta-GGA r²SCAN took a single point at each one's top, and relaxed the ends of each, with all atoms free in a fixed lattice. It ran a climbing-image nudged elastic band of five inner images on 2 of them, and the one with about the lowest top is given, with a preference for the named bonds and for low ends. The screened hybrid HSE06 then relaxed that route's ends and band again. The values in the double range-separated hybrid HISS are single points on HSE06's structures. A charge's periodic images are removed by this study's own solution of Komsa and Pasquarello's model for layered dielectrics. A band edge is the bulk's in the same functional, lined up by the potential in its layer. Every functional's start, top and end were solved with a search for lower electronic states. This is one step at one site of one model, and another mechanism can be lower. The energies have no vibrations, tunnelling or temperature.", "known_errors": "Against 10 measured activation energies of H₂'s reaction with dangling bonds and of the H's loss, with zero-point terms, HSE06 was 0.35 eV off on average (16% of their size). That missed our marks, but beat predicting no change between like cases. The others' mean misses were: HISS 0.36 eV (17%), r²SCAN 0.39 eV (18%). At the Si and Ge of a channel, its barriers counted from H₂ in the gas were on average 0.33 eV too low (21%), and its energies to free an H atom 0.48 eV too high (18%). Some of the measured barriers count from H₂ dissolved in the oxide, which could move that first error by 0.1 eV (6%) either way. Those are all in Si, SiGe, SiC or SiO₂, and no other material's, passivant's or step's energy was checked. In 162 cases drawn at random, a wider search from another seed found a top over 0.1 eV lower in r²SCAN for 11, by up to 1.05 eV (65% of its barrier). In 124 cases, VASP's r²SCAN barrier on the same structures differed by 0.01 eV on average (0.9%).", "notes": ["In HSE06 and r²SCAN H228 ends on As79 alone, and not midway in a bond.", "In HSE06 the program warned that an end may lie above its minimum, which would make the barrier from it too low.", "In HSE06 the path dips at least 0.16 eV under its start on that side of the top, so the barrier from that dip is higher.", "In HSE06, HISS and r²SCAN the start has a hole in the stack's own bands, or on atoms further from the site. Its energy then may depend on this thin cell, so no barrier or reaction energy uses it."], "conventions": "The reaction energy is the end's less the start's. Each is this route's own local minimum, with the reactants or the products side by side, and their lowest form can lie well under it. Atoms keep their numbers in the clean stack, but for added ones and the site's own H, which follow those, and z runs across the layers. Each near atom is given in one periodic image, so a bond may cross the cell's edge. An IAO charge is an atom's charge in our DFT code's intrinsic atomic orbitals. This thin cell's gap is wider than the bulk's, so it can hold a carrier on atoms that it would leave in a thick layer.", "bonds_in_HSE06": {"broken": ["As79–In85", "In88–H228"], "formed": ["As79–H228", "In85–O199"]}, "reverse_barrier_eV": {"HSE06": 0.32, "HISS": 0.33, "r²SCAN": 0.36}, "eV over the neutral passivated site alone and a hole at the valence edge of InAs": {"top": {"HSE06": 0.71, "HISS": 0.69, "r²SCAN": 0.9}, "end": {"HSE06": 0.38, "HISS": 0.36, "r²SCAN": 0.54}}, "paths": {"HSE06": {"distance_along_it_angstrom": [0.0, 1.03, 2.24, 2.91, 4.0, 4.91, 5.91], "uncorrected_energy_eV": [0.0, 0.01, -0.05, -0.16, 0.47, 0.31, 0.16], "lengths_angstrom": {"As79–In85": [2.61, 2.6, 2.59, 2.59, 2.89, 3.52, 4.09], "As79–H228": [3.3, 2.93, 1.68, 1.55, 1.53, 1.53, 1.51], "In85–O199": [3.95, 3.77, 3.73, 3.61, 3.68, 3.14, 2.29], "In85–H228": [4.11, 3.72, 3.33, 3.11, 2.26, 2.22, 2.64], "In88–H228": [1.72, 1.71, 1.99, 2.27, 2.86, 3.37, 3.6]}}, "r²SCAN": {"distance_along_it_angstrom": [0.0, 1.13, 2.12, 2.84, 3.85, 4.82, 5.79], "uncorrected_energy_eV": [0.0, 0.22, 0.18, 0.09, 0.64, 0.46, 0.29], "lengths_angstrom": {"As79–In85": [2.61, 2.6, 2.61, 2.6, 2.87, 3.53, 4.05], "As79–H228": [3.31, 2.78, 1.72, 1.55, 1.53, 1.53, 1.51], "In85–O199": [3.93, 3.75, 3.68, 3.58, 3.65, 3.05, 2.29], "In85–H228": [4.1, 3.61, 3.3, 3.06, 2.28, 2.23, 2.62], "In88–H228": [1.72, 1.72, 1.97, 2.26, 2.86, 3.4, 3.63]}}}, "hydrogen's_vibrations_in_r²SCAN": {"moving_atoms_with_all_others_held": ["H228"], "harmonic_modes_per_cm": {"start": [451, 566, 1777], "top": [331, 532, 2013], "end": [449, 521, 2180]}, "note": "The top's unstable mode needs atoms that are held here, so it isn't among these, and the top's zero-point term keeps a mode too many.", "zero_point_energy_to_add_eV": {"barrier": {"H": 0.005, "D": 0.004}, "reverse_barrier": {"H": -0.017, "D": -0.012}, "reaction_energy": {"H": 0.022, "D": 0.016}}}, "rates": {"about": "Estimates as (kT/h) exp(−barrier/kT), with any zero-point term above, and with no entropy or tunnelling. They are for atoms that already lie as at that end, so the supply of a reactant isn't in them. A barrier under 0.15 eV has none, nor has a path with no top between its ends, or an end that is held or that lies over a dip. The isotope ratio is from the harmonic partition functions of the modes above. An error of 0.1 eV is a factor of 18 at 125 °C, and of 6 at 400 °C.", "reverse at 125 °C": {"log10_per_second": {"HSE06": 9.1, "HISS": 9.0, "r²SCAN": 8.6}, "spread_in_decades": 0.5, "rate_over_that_with_D_for_every_moving_H": 1.1}, "reverse at 400 °C": {"log10_per_second": {"HSE06": 10.9, "HISS": 10.8, "r²SCAN": 10.6}, "spread_in_decades": 0.3, "rate_over_that_with_D_for_every_moving_H": 1.1}}, "electrons_in_HSE06": {"gap of InAs, eV": 0.25, "start": {"iao_charges": {"H228": -0.17, "In88": 0.63, "As79": -0.3, "In85": 0.73}, "hirshfeld_spins": {"As27": 0.03, "As41": 0.03, "As44": 0.03, "As48": 0.03}}, "top": {"iao_charges": {"H228": 0.03, "In88": 0.51, "As79": -0.18, "In85": 0.81}, "hirshfeld_spins": {"In88": 0.43, "As80": 0.13, "As79": 0.07}, "localised orbitals over the valence edge of InAs": [{"eV": 0.1, "spin": "up", "filling": 1.0, "largest_shares": {"In88": 0.33, "As80": 0.12, "As79": 0.1}}, {"eV": 1.13, "spin": "down", "filling": 0.0, "largest_shares": {"In88": 0.21, "As80": 0.07, "As79": 0.03}}]}, "end": {"iao_charges": {"H228": -0.01, "In88": 0.47, "As79": -0.11, "In85": 0.93}, "hirshfeld_spins": {"In88": 0.4, "As79": 0.11, "As80": 0.08}, "localised orbitals over the valence edge of InAs": [{"eV": 0.29, "spin": "up", "filling": 1.0, "largest_shares": {"In88": 0.33, "As79": 0.13, "As80": 0.08}}, {"eV": 1.21, "spin": "down", "filling": 0.0, "largest_shares": {"In88": 0.17, "As79": 0.05, "As80": 0.04, "In70": 0.03}}]}}, "ends_in_HSE06": {"start": [{"atom": "H228", "bonds_angstrom": {"In88": 1.718}}, {"atom": "In88", "bonds_angstrom": {"H228": 1.718, "O91": 2.164, "O95": 2.444, "As80": 2.622, "As79": 2.908}}, {"atom": "As79", "bonds_angstrom": {"In70": 2.578, "In85": 2.608, "In71": 2.637, "In88": 2.908}, "bond_angles_degrees": [96.3, 105.2, 105.6, 114.1, 115.6, 117.8]}, {"atom": "In85", "bonds_angstrom": {"O97": 2.071, "O92": 2.149, "As74": 2.599, "As79": 2.608}, "bond_angles_degrees": [94.1, 95.4, 110.2, 119.1, 119.5, 120.1]}], "end": [{"atom": "H228", "bonds_angstrom": {"As79": 1.509}}, {"atom": "In88", "bonds_angstrom": {"O91": 2.223, "O95": 2.418, "As80": 2.684, "As79": 2.885}, "bond_angles_degrees": [76.0, 86.4, 94.2, 98.7, 103.8, 179.5]}, {"atom": "As79", "bonds_angstrom": {"H228": 1.509, "In70": 2.624, "In71": 2.648, "In88": 2.885}, "bond_angles_degrees": [97.3, 103.5, 105.7, 106.1, 114.9, 125.0]}, {"atom": "In85", "bonds_angstrom": {"O97": 2.03, "O92": 2.145, "O199": 2.294, "As74": 2.523}, "bond_angles_degrees": [87.1, 104.8, 106.2, 111.2, 112.5, 131.0]}]}, "near_atoms_in_HSE06_angstrom": {"start": {"H228": [0.48, -1.93, 1.62], "As79": [0.06, -0.49, -1.32], "In85": [-1.67, 1.08, -0.16], "O97": [-2.54, -0.44, 0.95], "In88": [1.81, -1.9, 0.53], "O92": [-0.99, 2.64, 1.15], "O198": [-0.14, 0.13, 3.25], "In70": [1.24, 0.98, -3.07], "O91": [3.42, -0.48, 0.76], "Hf130": [-1.99, -0.89, 2.9], "In86": [0.86, 3.67, 0.22], "In71": [-1.71, -1.91, -2.67], "O182": [2.44, -0.37, 3.32], "O122": [-0.76, -2.37, 3.72], "O143": [-2.75, 1.03, 3.21], "Hf170": [-1.83, 2.78, 2.99], "As74": [-3.18, 2.62, -1.61], "Hf215": [0.97, -1.3, 4.45], "In84": [-4.43, -1.55, 0.68], "As80": [2.91, -3.62, -1.12], "O95": [3.2, -2.9, 2.27], "Hf154": [4.3, -1.13, 2.47], "O136": [0.77, -4.71, 2.37], "O199": [-4.97, 2.68, 1.32], "Hf117": [-0.59, -4.45, 3.71], "O224": [1.35, -3.48, 4.58], "In82": [-4.58, 4.12, -0.04]}, "top, those over 0.1 Å from the start": {"H228": [0.0, 0.0, 0.0], "As79": [0.01, -0.57, -1.42], "In85": [-1.92, 1.18, -0.17], "In88": [1.9, -2.05, 0.64], "In70": [1.3, 1.07, -3.05], "In71": [-1.93, -2.01, -2.67], "O122": [-0.68, -2.35, 3.56], "As74": [-3.26, 2.68, -1.72]}, "end, those over 0.1 Å from the start": {"H228": [-0.75, 0.39, -0.61], "As79": [0.03, -0.67, -1.34], "In85": [-2.83, 1.62, 0.46], "O97": [-2.72, -0.35, 0.96], "In88": [1.76, -1.87, 0.63], "O92": [-1.18, 2.72, 1.25], "In71": [-1.83, -1.96, -2.72], "O122": [-0.68, -2.35, 3.55], "Hf170": [-1.77, 2.85, 3.16], "As74": [-3.35, 2.73, -1.74], "In84": [-4.47, -1.64, 0.65], "O199": [-4.73, 2.62, 1.28], "In82": [-4.72, 4.23, -0.13]}}, "other_routes_in_r²SCAN": ["It came to the given one's energies again."], "run_times": ["r²SCAN relaxation in our DFT code (227 atoms): 196 s on 16 vCPUs (AMD EPYC).", "r²SCAN single point with a search for lower states in our DFT code, 4 runs (227 atoms): 218 to 531 s each on 32 vCPUs (AMD EPYC).", "sketches of the reaction's routes from a model of springs: 4 s on 2 vCPUs (AMD EPYC).", "searches for saddles and their ends with a learned potential, and not DFT (227 atoms): 24 s on one shared H100.", "r²SCAN single point in our DFT code, 2 runs (227 atoms): 167 to 175 s each on 32 vCPUs (AMD EPYC 9755).", "r²SCAN relaxation of a reaction's end in our DFT code, 4 runs (227 atoms): 291 to 908 s each on 32 vCPUs (AMD EPYC, AMD EPYC 9755, Intel Xeon).", "search of the reaction's routes with the learned potential PET-MAD (227 atoms): 355 s on 16 vCPUs (Intel Xeon).", "r²SCAN elastic band in our DFT code, 2 runs (227 atoms): 147 to 162 s each on one H100.", "HSE06 relaxation in our DFT code (227 atoms): 31 s on one H200.", "HSE06 single point with a search for lower states in our DFT code (227 atoms): 84 s on one H200.", "HSE06 relaxation of a reaction's end in our DFT code, 2 runs (227 atoms): 41 to 45 s each on one H100.", "HSE06 elastic band in our DFT code (227 atoms): 501 s on one H100.", "HSE06 single point with a search for lower states in our DFT code, 3 runs (227 atoms): 78 to 117 s each on one H100.", "HISS single point with a search for lower states in our DFT code, 3 runs (227 atoms): 91 to 136 s each on one H100.", "HISS single point with a search for lower states in our DFT code (227 atoms): 124 s on one H200.", "r²SCAN displacements of hydrogen in our DFT code, 3 runs (227 atoms): 341 to 498 s each on 32 vCPUs (AMD EPYC)."]}